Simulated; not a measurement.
{"formula": "Ba12SrCa3", "space_group": "P4/mmm", "property": "Bader charges", "method": {"name": "r²SCAN, with Bader's analysis of the density", "program": "our DFT code", "known_error": "In our tests on over 100 crystals, our DFT code's and VASP's mean charges of an element differed by 0.01 e in the median, and by about 0.3 e at most, in perchlorates, where our DFT code's match a calculation with all the electrons."}, "notes": ["Sites are numbered by element in the order of the structure's list, and are given only where an element's atoms differ by 0.05 e or more.", "A Bader charge is not an oxidation state: in a salt it's usually smaller, and in an alloy it also counts how the atoms share the space.", "Our own script averages the atoms' charges, and gives any maximum of the density on a bond between two like atoms of a non-metal or metalloid to those atoms."], "caution": "Some of these results are doubtful; see the notes after them.", "structure": {"cell": {"a": 6.94, "c": 20.576}, "sites": [["Ba", "1a", 0, 0, 0], ["Ba", "1b", 0, 0, 0.5], ["Ba", "2g", 0, 0, 0.2522], ["Ba", "4i", 0, 0.5, 0.1292], ["Ba", "4i", 0, 0.5, 0.3762], ["Sr", "1c", 0.5, 0.5, 0], ["Ca", "1d", 0.5, 0.5, 0.5], ["Ca", "2h", 0.5, 0.5, 0.2524]], "relaxed_in": "r²SCAN", "starting_structure": "a calculated one from the Alexandria database"}, "values": {"mean_charges_e": null}, "ground_state": {"method": "r²SCAN", "program": "our DFT code", "energy_above_hull_meV_per_atom": 18, "magnetic_order": "ferromagnetic", "kind_of_order_is_decided_in_this_method": false}, "notes_on_the_results": {"notes": ["A run for this analysis departs from the ground state's: a moment differs by 0.72 μB. So one of the two isn't converged, or they are in different states. For that reason its figures, which follow, don't count as the crystal's values.", "Bader charges, in e, as each element's mean: Ba +0.31, Sr −0.55 and Ca −1.06.", "Where an element's atoms differ, their charges by site are: Ba1 +0.10, Ba2 +0.05, Ba3 −0.02, Ba4 +0.39 and Ba5 +0.51.", "The atoms' regions have mean volumes, in Å³, of: Ba 56.3, Sr 75.0 and Ca 80.2.", "The remaining notes are on the crystal's structure and ground state.", "The magnetic order is undecided, since no order with opposed spins was tried. DFT often gives a metal weak moments that the real one lacks, so this one's may not be real."]}, "run_times": {"this_property": ["Our DFT code, r²SCAN single point with Bader charges, 2 runs (16 atoms, 256 k-points, spin-polarised): 9.1 to 9.2 min each on 16 vCPUs (AMD EPYC)."]}}